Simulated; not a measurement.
{"formula": "ZnMo2O4", "space_group": "P1", "property": "band gap", "method": {"name": "HSE06, without phonons or spin–orbit coupling", "program": "dft", "known_error": "In our one test on a magnet of a 4d or 5d metal HSE06's gap was about 2 eV wider than the measured one, and in 44 magnetic insulators of 3d metals it missed by 0.7 eV on average."}, "notes": ["Whether the gap is direct is judged in the zone of the magnetic cell, which is twice as large as the crystal's primitive cell and folds its bands.", "Excitations within a partly filled d shell can absorb light far below this gap.", "An atomic sphere holds only a third to three quarters of a 4d or 5d ion's spin.", "The remaining notes are on the crystal's structure and ground state.", "The gap in r²SCAN+U may be too narrow, but a U on Mo or W can also open a gap in a crystal that is really a metal.", "r²SCAN+U can choose the wrong magnetic order, or give one to a crystal that really has none."], "caution": "Some of these results are doubtful; see the notes after them.", "values": {"band_gap_eV": 2.5, "gap_type": "direct", "least_direct_gap_eV": 2.5, "sizes_of_the_largest_moments_within_atomic_spheres_μB": {"Mo": 1.67}}, "structure": {"cell": {"a": 6.098, "b": 6.139, "c": 15.323, "alpha": 85.02, "beta": 85.47, "gamma": 61.2}, "sites": [["Zn", "1a", 0, 0, 0], ["Zn", "1a", 0.0247, 0.0154, 0.2524], ["Zn", "1a", 0.2829, 0.2733, 0.9512], ["Zn", "1a", 0.3182, 0.3089, 0.5879], ["Zn", "1a", 0.3496, 0.3372, 0.3372], ["Zn", "1a", 0.6365, 0.6255, 0.6709], ["Mo", "1a", 0.0504, 0.5112, 0.126], ["Mo", "1a", 0.1091, 0.6211, 0.7955], ["Mo", "1a", 0.1271, 0.1249, 0.7965], ["Mo", "1a", 0.3378, 0.8186, 0.4632], ["Mo", "1a", 0.5264, 0.0235, 0.1269], ["Mo", "1a", 0.5312, 0.5289, 0.1303], ["Mo", "1a", 0.5863, 0.5783, 0.9488], ["Mo", "1a", 0.6256, 0.1046, 0.7973], ["Mo", "1a", 0.6986, 0.6783, 0.2946], ["Mo", "1a", 0.8297, 0.3207, 0.4617], ["Mo", "1a", 0.8336, 0.828, 0.4603], ["Mo", "1a", 0.9855, 0.969, 0.6293], ["O", "1a", 0.0165, 0.0045, 0.3827], ["O", "1a", 0.1429, 0.6636, 0.5452], ["O", "1a", 0.1533, 0.1386, 0.5397], ["O", "1a", 0.1871, 0.1774, 0.0598], ["O", "1a", 0.2448, 0.671, 0.037], ["O", "1a", 0.285, 0.8062, 0.7174], ["O", "1a", 0.3048, 0.3028, 0.7171], ["O", "1a", 0.3667, 0.3372, 0.2068], ["O", "1a", 0.3839, 0.8308, 0.2138], ["O", "1a", 0.4334, 0.4271, 0.8702], ["O", "1a", 0.4353, 0.9447, 0.8832], ["O", "1a", 0.5169, 0.5129, 0.3795], ["O", "1a", 0.5209, 0.9833, 0.3781], ["O", "1a", 0.6635, 0.6388, 0.5398], ["O", "1a", 0.669, 0.2385, 0.0394], ["O", "1a", 0.6732, 0.1302, 0.5451], ["O", "1a", 0.7193, 0.7012, 0.0522], ["O", "1a", 0.8004, 0.8049, 0.7126], ["O", "1a", 0.8113, 0.2712, 0.7142], ["O", "1a", 0.8473, 0.3733, 0.2117], ["O", "1a", 0.8662, 0.8442, 0.1999], ["O", "1a", 0.9507, 0.4314, 0.8821], ["O", "1a", 0.9544, 0.9426, 0.8735], ["O", "1a", 0.9993, 0.51, 0.3824]], "relaxed_in": "r²SCAN+U (U = 2.7 eV on Mo)", "starting_structure": "a calculated one from the Materials Project"}, "ground_state": {"method": "r²SCAN+U", "program": "dft", "energy_above_hull_meV_per_atom": 36, "band_gap_eV": 2.49, "magnetic_order": "antiferromagnetic"}, "notes_on_the_results": {"notes": ["HSE06 can hold up moments and open a false gap in a compound of a 4d or 5d metal that is really a metal, as many ruthenates and molybdates are.", "The remaining notes are on the crystal's structure and ground state.", "The crystal's relaxation began in space group Cm with 42 atoms in the primitive cell, and didn't keep that symmetry.", "The crystal lies 36 meV per atom above another structure of this formula, one from the Materials Project in space group Fd-3m.", "A U works against bonds between atoms of Mo or W, and favours moments in their place: in our tests with r²SCAN, it removed the pairs of MoO₂'s measured structure, and took the real La₂Mo₂O₇ from 9 to 67 meV per atom above the hull. This crystal has such bonds, so its energy above the hull is probably too high. Here such atoms have moments and lie near enough to bond, so those moments, the structure and any gap may be false."]}, "run_times": {"this_property": ["HSE06 single point with band energies (84 atoms, 4 k-points, bands at 3 k-points, spin-polarised): 2.6 min on 32 vCPUs (AMD EPYC).", "PBEsol+U single point (84 atoms, 4 k-points, spin-polarised): 15 s on 16 vCPUs (AMD EPYC).", "HSE06 single point (84 atoms, 4 k-points, spin-polarised): 71 s on 32 vCPUs (AMD EPYC).", "Together these used 2.1 vCPU-hours."]}}